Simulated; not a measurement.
{"formula": "Ca2PdPtZn", "space_group": "Imm2", "property": "surface energy and work function", "of": {"face": "(0 1 0)", "termination": "Ca, with PdPtZn at 1.72 Å beneath it as cut"}, "method": {"name": "r²SCAN on a slab", "program": "dft", "known_error": "In our r²SCAN tests, work functions were 0.2 eV too low on average and up to 0.7 (37 faces of 16 crystals), and five elements' mean surface energies within 21% of measurement; compounds' are untested."}, "notes": ["The surface stress is rough: in our test on one face of a metal, it went from 0.8 to 1.9 N/m with the mesh and the thickness.", "The cut breaks 16.6 Ca–Ca (3.67 Å), 16.6 Ca–Zn (3.37 Å), 8.3 Ca–Pd (3.01 Å) and 8.3 Ca–Pt (3.02 Å) bonds per nm², for the two new faces together.", "The slab is bare and stoichiometric. A learned potential (PET-OMat) chose its cut and starting positions, from which r²SCAN relaxed it. A reconstruction may have been missed, and no other thickness was tried.", "The values leave out spin–orbit coupling."], "structure": {"cell": {"a": 4.23, "b": 8.703, "c": 5.708}, "sites": [["Ca", "4d", 0, 0.3021, 0], ["Pd", "2a", 0, 0, 0.2549], ["Pt", "2a", 0, 0, 0.7405], ["Zn", "2b", 0, 0.5, 0.4944]], "relaxed_in": "r²SCAN", "starting_structure": "a calculated one from the Open Quantum Materials Database", "slab": {"atoms": 20, "thickness_A": 17.4, "surface_cell": {"a": 4.23, "b": 5.71, "gamma": 90.0}}}, "values": {"surface_energy_J_per_m2": 0.83, "work_function_eV": 2.32, "tensile_surface_stress_averaged_over_directions_N_per_m": 1.5, "outer_atoms_move_out_from_slab_middle_A": {"Ca": -0.14}}, "ground_state": {"method": "r²SCAN", "program": "dft", "energy_above_hull_meV_per_atom": 0, "magnetic_order": "none"}, "run_times": {"this_property": ["The learned potential PET-OMat, first guess at the structure, which DFT may not use (5 atoms): 9 s on 4 vCPUs (AMD EPYC).", "The learned potential PET-OMat, screening and relaxations of candidate slabs, 3 runs (at most 112 atoms): from 32 s (1 face) to 93 s (12 faces) on 16 vCPUs, summing to 2.7 min.", "r²SCAN relaxation in a fixed cell, 5 runs (cell with vacuum, 4 steps): from 14 s (15 atoms, 81 k-points) to 2.0 min (40 atoms, 28 k-points) on 16 vCPUs, summing to 4.3 min.", "r²SCAN single point, 7 runs: from 43 s (15 atoms, 169 k-points, cell with vacuum) to 2.4 min (40 atoms, 60 k-points, cell with vacuum) on 16 vCPUs (Intel Xeon), summing to 9.2 min.", "r²SCAN single point, 2 runs (5 atoms): 2.1 min (1,950 k-points) and 2.2 min (1,800 k-points) on 4 vCPUs (Intel Xeon).", "Together these used 4.6 vCPU-hours.", "These runs were for 5 cuts of its faces together."]}}